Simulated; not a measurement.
{"formula": "VMnGa2", "space_group": "P4/mmm", "property": "Bader charges", "method": {"name": "r²SCAN, with Bader's analysis of the density", "program": "our DFT code", "known_error": "In our tests on over 100 crystals, our DFT code's and VASP's mean charges of an element differed by 0.01 e in the median, and by about 0.3 e at most, in perchlorates, where our DFT code's match a calculation with all the electrons."}, "notes": ["A Bader charge is not an oxidation state: in a salt it's usually smaller, and in an alloy it also counts how the atoms share the space.", "Our own script averages the atoms' charges, and gives any maximum of the density on a bond between two like atoms of a non-metal or metalloid to those atoms.", "Electrons between the atoms, as in an electride, count as an atom's unless the density has a maximum there.", "The remaining notes are on the crystal's structure and ground state.", "r²SCAN can give a metal moments that are too large, or that the real one lacks, and can choose the wrong order."], "values": {"mean_charges_e": {"V": 0.63, "Mn": 0.31, "Ga": -0.47}, "mean_basin_volumes_Å3": {"V": 11.8, "Mn": 12.4, "Ga": 15.6}}, "structure": {"cell": {"a": 2.678, "c": 7.718}, "sites": [["V", "1a", 0, 0, 0], ["Mn", "1b", 0, 0, 0.5], ["Ga", "2h", 0.5, 0.5, 0.2511]], "relaxed_in": "r²SCAN", "starting_structure": "a calculated one from the Alexandria database"}, "ground_state": {"method": "r²SCAN", "program": "our DFT code", "energy_above_hull_meV_per_atom": 54, "magnetic_order": "antiferromagnetic"}, "run_times": {"this_property": ["Our DFT code, r²SCAN single point with Bader charges (8 atoms, 1,944 k-points, spin-polarised): 21 s on 16 vCPUs (AMD EPYC)."]}}